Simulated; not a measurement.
{"formula": "Zn3V2O8", "space_group": "Cmce", "property": "refractive index and optical absorption", "method": {"name": "r²SCAN by independent particles, moved to HSE06's gap, without excitons, local fields, phonons or spin–orbit coupling", "program": "dft", "known_error": "In our tests on 54 crystals with direct gaps over 1.2 eV, it missed the refractive index measured below the gap by 3% on average, while Abbe numbers were about a quarter too high, and absorption near the edge was often only half the measured."}, "notes": ["The onsets share the error of HSE06's gap. In our tests on 35 oxides of early transition metals to which it gave over 4 eV, HSE06's gap was always wider than the measured one, mostly an edge of absorption, by 1.0 eV on average.", "Coordinates of k are in the reciprocal axes of the conventional cell.", "The remaining notes are on the crystal's structure and ground state.", "In our tests on thirteen oxides of pentavalent V, the gap in r²SCAN was from 13% narrower than the measured one to 30% wider, and more often wider."], "structure": {"cell": {"a": 6.052, "b": 11.54, "c": 8.243}, "sites": [["Zn", "4a", 0, 0, 0], ["Zn", "8e", 0.25, 0.1361, 0.25], ["V", "8f", 0, 0.1223, 0.6202], ["O", "8f", 0, 0.0005, 0.7547], ["O", "8f", 0, 0.2501, 0.2277], ["O", "16g", 0.2284, 0.1183, 0.5011]], "relaxed_in": "r²SCAN", "starting_structure": "a calculated one from the Materials Project"}, "values": {"refractive_index_at_long_wavelengths": 2.14, "electronic_permittivity": 4.6, "refractive_index_at_589_nm": 2.21, "refractive_index_at_589_nm_by_polarisation": {"along a": 2.23, "along b": 2.19, "along c": 2.21}, "birefringence_at_long_wavelengths": 0.042, "birefringence_at_589_nm": 0.041, "abbe_number": 23, "onset_of_direct_absorption_at_1_per_μm_eV": 4.47, "onset_above_band_gap_eV": 0.15, "onset_of_direct_absorption_at_10_per_μm_eV": 4.65, "direct_absorption_at_589_nm_per_μm": 0, "efficiency_of_an_ideal_solar_cell_0.5_μm_thick_by_direct_absorption_percent": 0.0}, "ground_state": {"method": "r²SCAN", "program": "dft", "energy_above_hull_meV_per_atom": 0, "magnetic_order": "none"}, "notes_on_the_results": {"notes": ["Every transition is moved up by 1.28 eV, which makes the least direct gap 4.40 eV, as in HSE06. The band gap in HSE06 is 4.33 eV, and without phonons nothing is absorbed between the two.", "The transition across r²SCAN's least direct gap, at a point near k = (0.06, 1, 0), is weak: its Kane energy 2|p|²/m is 0.13 eV, as a mean over polarisations (0.00 along a, 0.39 along b and 0.00 along c). The first transition at that point whose mean Kane energy is 1 eV or more lies 1.91 eV higher.", "Some polarisation reaches 1 per μm at 4.41 eV, and at 4.56 eV all of them do, a spread of 0.16 eV. By axis, it is first reached at 4.56 eV along a, 4.41 eV along b and 4.51 eV along c.", "Up to 11 eV, the mean ε₂, smoothed, has peaks of 5.8 at 5.3 eV, 7.2 at 6.9 eV and 6.7 at 7.5 eV."]}, "run_times": {"this_property": ["HSE06 single point with band energies (26 atoms, 3×3×3 k-mesh, bands at 5 k-points): 66 s on 16 vCPUs (AMD EPYC).", "r²SCAN single point with independent-particle optics, 2 runs (26 atoms, 72 k-points): 18 s (1 k-point for the optics, 58 empty bands) and 7.0 min (88 empty bands) on 4 vCPUs (AMD EPYC).", "Together these used 47 vCPU-minutes."]}}